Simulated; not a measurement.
{"formula": "Zr2AuZn3", "space_group": "Fmmm", "property": "Mössbauer parameters", "of": {"nucleus": "197Au"}, "method": {"name": "r²SCAN", "program": "dft", "known_error": "Those of linear gold(I) were 11 to 38% too small, and those of square-planar gold(III) up to 1.9 mm/s off, most of all where the measured one is near zero. These runs use the DFT code's usual PAW data, as the ground state did."}, "notes": ["The hyperfine field rests on the calculated magnetic order, leaves out its orbital and dipolar parts, which can be as large, and isn't given as a value. It has hardly been tested at this nucleus, and may be several times off.", "Spin–orbit coupling is left out, which can move the gradients at and beside Au. In our tests it moved some heavy elements' by next to nothing, and Bi's in Bi₂Se₃ by over half.", "The gradients are those of the magnetic state, whose order, uneven filling of the orbitals or slight distortion can give a site a gradient or an asymmetry that the structure's symmetry forbids.", "The line was fitted to shifts from −1.47 to +2.45 mm/s, so one outside that range may be further off."], "caution": "The crystal's structure or ground state is in some doubt; see the notes after the results.", "structure": {"cell": {"a": 6.181, "b": 8.828, "c": 15.319}, "sites": [["Zr", "8f", 0.25, 0.25, 0.25], ["Zr", "8g", 0.2441, 0, 0], ["Au", "8i", 0, 0, 0.1672], ["Zn", "8i", 0, 0, 0.3372], ["Zn", "16m", 0, 0.2451, 0.4186]], "relaxed_in": "r²SCAN", "starting_structure": "a calculated one from the Alexandria database"}, "values": {"sites": {"Au": {"isomer_shift_mm_per_s": null, "quadrupole_splitting_mm_per_s": 3.04, "Vzz_1e21_V_per_m2": 28.7, "asymmetry": 0.07, "Vzz_axis": "along a", "contact_hyperfine_field_T": null}}}, "ground_state": {"method": "r²SCAN", "program": "dft", "energy_above_hull_meV_per_atom": 37, "magnetic_order": "antiferromagnetic", "kind_of_order_is_decided_in_this_method": false}, "notes_on_the_results": {"notes": ["The parameters are for atoms at rest. Velocities are for the γ ray of 77.3 keV. The splitting has the sign of eQVzz, for the ground level's tabulated quadrupole moment Q of +547 mb (Stone, IAEA, INDC(NDS)-0833, 2021).", "At Au the isomer shift comes out as +4.71 mm/s.", "At Au the calculation gives a contact hyperfine field of size 13.6 T.", "By Löwdin's projections in the DFT code, Au's d orbitals hold 9.58 electrons, and dxy + dx²−y² − (dxz + dyz)/2 − dz² is −0.04, with z along the axis of Vzz. These counts move charge from anions to cations, so they compare only between sites with like neighbours, and to about 0.03 electron. A positive imbalance makes Vzz more positive, but uneven p orbitals, which aren't counted, often outweigh it.", "The isomer shift is against a source in Pt, from the density at the nucleus by a straight line that is fitted to the measured shifts of 12 sites. It misses those by nearly a fifth of their range, so the shift isn't given as a value.", "The remaining notes are on the crystal's structure and ground state.", "DFT often gives a metal weak moments that the real one lacks, so this one's may not be real.", "In its magnetic order, a distortion shifts atoms by up to 0.02 Å, which is averaged out in the structure that is given."]}, "run_times": {"this_property": ["r²SCAN single point with electric field gradients (24 atoms, 480 k-points, spin-polarised): 4.8 min on 60 vCPUs (Intel Xeon).", "r²SCAN single point with electric field gradients on a coarser k-mesh as a check (24 atoms, 216 k-points, spin-polarised): 3.4 min on 16 vCPUs (Intel Xeon).", "r²SCAN single point (24 atoms, 240 k-points, spin-polarised): 6.0 min on 16 vCPUs (AMD EPYC).", "Together these used 7.3 vCPU-hours."]}}